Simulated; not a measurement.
{"material": "amorphous MgSrO₂ on 4H-SiC", "family": "amorphous insulators on GaN and silicon carbide", "design": {"channel": "4H-SiC", "host": "Mg", "guest": "Sr", "share": 0.5, "nitrogen": 0}, "what": "one periodic stack of amorphous MgSrO₂ and 4H-SiC(0001), with two interfaces", "formula": "Mg27Sr27C120H24O66Si120", "method": "Quenched from the melt with the learned potential PET-MAD, and partly relaxed in r²SCAN with the channel's inner planes held. The barriers use this stack's line-up, HSE06 edges for the channel, and dielectric-dependent PBE0 edges for the vibrating glass. The channel is two mirrored halves, whose backs are capped with hydrogen and face each other across a gap.", "check_against_measurements": {"summary": "Barriers for holes were compared with 18 photoemission values from three groups, mostly of simple oxides on GaN. A change of insulator within one group's values was 0.63 eV off, against 1.03 eV for predicting no change, but among the metal oxides alone it was hardly better than predicting no change. Barriers for electrons failed the same check (1.6 eV off, no better than no change), and oxynitrides, the interface's own dipole and the other properties are unchecked.", "properties": {"barrier for holes": {"bar": "missed, with an error in a change of 0.63 eV, where 0.5 was allowed and predicting no change gives 1.03", "least_change_taken_as_resolved": "0.65 eV"}}, "failed": {"barrier for electrons": "an error in a change of 1.63 eV, against a bar of 0.50 and 1.60 for predicting no change"}}, "known_limit": "Against 12 measured cases on GaN and SiC, ten of this method's conduction edges were within about 0.8 eV, as often high as low. MgO's was about 3 eV too low, and that of an oxide of Al and Ti 1.5 eV too high. So a change in the barrier for electrons between insulators was no better than predicting none.", "caveats": ["By our own rule, a cell is partly crystallised if its cations' strongest Bragg peak is over half a perfect crystal's. Glassy ones have 0.15 to 0.4 of it, and some lie between.", "The hybrid's gaps of these glasses can miss those of real films by about 2 eV either way. Silica's is 9.9 eV against a measured 8.9 (Afanas'ev and Stesmans, 2000), and MgO's barriers on GaN are 2.3 eV for holes and 0.1 for electrons, against a measured 1.2 and 2.8 (Supardan and colleagues, 2019)."], "quench_ps": 13.8, "partly_crystallised": false, "strongest_bragg_peak_of_the_cations": 0.196, "barriers_ev": {"electrons": -0.693, "holes": 2.477}, "r2scan_gap_at_one_k_point_ev": 1.33, "largest_force_left_ev_angstrom": 0.08, "structure_from_learned_potential": {"lattice_angstrom": [[9.228, 5.328, 0.0], [-9.228, 5.328, 0.0], [0.0, 0.0, 49.508]], "sites_fractional": [["Si", 0.9999, 0.5033, 0.553], ["Si", 0.1627, 0.8324, 0.5536], ["Si", 0.9982, 0.0002, 0.5529], ["Si", 0.1606, 0.3322, 0.5546], ["Si", 0.3295, 0.6674, 0.5539], ["Si", 0.3344, 0.1733, 0.5543], ["Si", 0.4929, 0.5003, 0.5534], ["Si", 0.6618, 0.8298, 0.5532], ["Si", 0.4989, 0.0011, 0.5553], ["Si", 0.667, 0.3333, 0.5528], ["Si", 0.8287, 0.6666, 0.5537], ["Si", 0.8311, 0.1659, 0.5527], ["C", 0.1656, 0.6687, 0.5405], ["C", 0.3325, 0.0027, 0.5421], ["C", 0.1651, 0.1675, 0.541], ["C", 0.3276, 0.4986, 0.541], ["C", 0.4982, 0.8347, 0.5412], ["C", 0.5001, 0.3364, 0.5412], ["C", 0.662, 0.6648, 0.5407], ["C", 0.8303, 0.998, 0.541], ["C", 0.6644, 0.1657, 0.5408], ["C", 0.8317, 0.5019, 0.5406], ["C", 0.9959, 0.8325, 0.5408], ["C", 0.9971, 0.3333, 0.5407], ["Si", 0.1667, 0.6671, 0.5026], ["Si", 0.3334, 0.0005, 0.5033], ["Si", 0.1666, 0.1669, 0.5029], ["Si", 0.3321, 0.4996, 0.5029], ["Si", 0.4996, 0.8338, 0.503], ["Si", 0.4999, 0.3338, 0.5028], ["Si", 0.6657, 0.6661, 0.5026], ["Si", 0.8327, 0.9995, 0.5026], ["Si", 0.666, 0.1662, 0.5027], ["Si", 0.8331, 0.5005, 0.5026], ["Si", 0.9993, 0.833, 0.5027], ["Si", 0.9998, 0.3334, 0.5027], ["C", 0.1667, 0.5, 0.4901], ["C", 0.3333, 0.8333, 0.4901], ["C", 0.1667, 1.0, 0.4901], ["C", 0.3333, 0.3333, 0.4901], ["C", 0.5, 0.6667, 0.4901], ["C", 0.5, 0.1667, 0.4901], ["C", 0.6667, 0.5, 0.4901], ["C", 0.8333, 0.8333, 0.4901], ["C", 0.6667, 1.0, 0.4901], ["C", 0.8333, 0.3333, 0.4901], ["C", 0.0, 0.6667, 0.4901], ["C", 0.0, 0.1667, 0.4901], ["Si", 0.1667, 0.5, 0.4518], ["Si", 0.3333, 0.8333, 0.4518], ["Si", 0.1667, 1.0, 0.4518], ["Si", 0.3333, 0.3333, 0.4518], ["Si", 0.5, 0.6667, 0.4518], ["Si", 0.5, 0.1667, 0.4518], ["Si", 0.6667, 0.5, 0.4518], ["Si", 0.8333, 0.8333, 0.4518], ["Si", 0.6667, 1.0, 0.4518], ["Si", 0.8333, 0.3333, 0.4518], ["Si", 0.0, 0.6667, 0.4518], ["Si", 0.0, 0.1667, 0.4518], ["C", 0.1667, 0.6667, 0.4391], ["C", 0.3333, 0.0, 0.4391], ["C", 0.1667, 0.1667, 0.4391], ["C", 0.3333, 0.5, 0.4391], ["C", 0.5, 0.8333, 0.4391], ["C", 0.5, 0.3333, 0.4391], ["C", 0.6667, 0.6667, 0.4391], ["C", 0.8333, 0.0, 0.4391], ["C", 0.6667, 0.1667, 0.4391], ["C", 0.8333, 0.5, 0.4391], ["C", 0.0, 0.8333, 0.4391], ["C", 0.0, 0.3333, 0.4391], ["Si", 0.1667, 0.6667, 0.4009], ["Si", 0.3333, 0.0, 0.4009], ["Si", 0.1667, 0.1667, 0.4009], ["Si", 0.3333, 0.5, 0.4009], ["Si", 0.5, 0.8333, 0.4009], ["Si", 0.5, 0.3333, 0.4009], ["Si", 0.6667, 0.6667, 0.4009], ["Si", 0.8333, 0.0, 0.4009], ["Si", 0.6667, 0.1667, 0.4009], ["Si", 0.8333, 0.5, 0.4009], ["Si", 0.0, 0.8333, 0.4009], ["Si", 0.0, 0.3333, 0.4009], ["C", 1.0, 0.5, 0.3884], ["C", 0.1667, 0.8333, 0.3884], ["C", 0.0, 0.0, 0.3884], ["C", 0.1667, 0.3333, 0.3884], ["C", 0.3333, 0.6667, 0.3884], ["C", 0.3333, 0.1667, 0.3884], ["C", 0.5, 0.5, 0.3884], ["C", 0.6667, 0.8333, 0.3884], ["C", 0.5, 1.0, 0.3884], ["C", 0.6667, 0.3333, 0.3884], ["C", 0.8333, 0.6667, 0.3884], ["C", 0.8333, 0.1667, 0.3884], ["Si", 1.0, 0.5, 0.3501], ["Si", 0.1667, 0.8333, 0.3501], ["Si", 0.0, 0.0, 0.3501], ["Si", 0.1667, 0.3333, 0.3501], ["Si", 0.3333, 0.6667, 0.3501], ["Si", 0.3333, 0.1667, 0.3501], ["Si", 0.5, 0.5, 0.3501], ["Si", 0.6667, 0.8333, 0.3501], ["Si", 0.5, 1.0, 0.3501], ["Si", 0.6667, 0.3333, 0.3501], ["Si", 0.8333, 0.6667, 0.3501], ["Si", 0.8333, 0.1667, 0.3501], ["C", 0.1667, 0.6667, 0.3374], ["C", 0.3333, 0.0, 0.3374], ["C", 0.1667, 0.1667, 0.3374], ["C", 0.3333, 0.5, 0.3374], ["C", 0.5, 0.8333, 0.3374], ["C", 0.5, 0.3333, 0.3374], ["C", 0.6667, 0.6667, 0.3374], ["C", 0.8333, 0.0, 0.3374], ["C", 0.6667, 0.1667, 0.3374], ["C", 0.8333, 0.5, 0.3374], ["C", 0.0, 0.8333, 0.3374], ["C", 0.0, 0.3333, 0.3374], ["H", 0.1667, 0.6667, 0.3157], ["H", 0.3333, 0.0, 0.3157], ["H", 0.1667, 0.1667, 0.3157], ["H", 0.3333, 0.5, 0.3157], ["H", 0.5, 0.8333, 0.3157], ["H", 0.5, 0.3333, 0.3157], ["H", 0.6667, 0.6667, 0.3157], ["H", 0.8333, 0.0, 0.3157], ["H", 0.6667, 0.1667, 0.3157], ["H", 0.8333, 0.5, 0.3157], ["H", 0.0, 0.8333, 0.3157], ["H", 0.0, 0.3333, 0.3157], ["Si", 0.0021, 0.5037, 0.998], ["Si", 0.1737, 0.8383, 0.998], ["Si", 0.0044, 0.0024, 0.0005], ["Si", 0.1628, 0.3317, 0.0005], ["Si", 0.3361, 0.6638, 0.9968], ["Si", 0.3338, 0.1748, 0.998], ["Si", 0.5038, 0.5038, 0.9999], ["Si", 0.6692, 0.8347, 0.0082], ["Si", 0.503, 0.0031, 0.9985], ["Si", 0.6671, 0.338, 0.9977], ["Si", 0.8406, 0.6718, 0.9994], ["Si", 0.8331, 0.1689, 0.999], ["C", 0.1719, 0.6694, 0.0112], ["C", 0.3374, 0.0059, 0.0114], ["C", 0.1675, 0.1681, 0.0134], ["C", 0.3346, 0.5005, 0.0121], ["C", 0.5002, 0.8333, 0.0121], ["C", 0.5022, 0.3368, 0.0123], ["C", 0.6714, 0.6689, 0.0135], ["C", 0.8357, 0.0033, 0.0132], ["C", 0.6677, 0.1702, 0.0116], ["C", 0.8346, 0.5024, 0.0119], ["C", 0.0054, 0.836, 0.0125], ["C", 0.9974, 0.3349, 0.0126], ["Si", 0.1675, 0.6668, 0.0497], ["Si", 0.334, 0.0015, 0.0499], ["Si", 0.1676, 0.1669, 0.0509], ["Si", 0.3329, 0.4998, 0.0503], ["Si", 0.4984, 0.833, 0.0512], ["Si", 0.5, 0.3332, 0.0503], ["Si", 0.6675, 0.6659, 0.0518], ["Si", 0.8346, 0.0017, 0.0517], ["Si", 0.6668, 0.1683, 0.0501], ["Si", 0.8338, 0.5001, 0.0501], ["Si", 0.0019, 0.8335, 0.0505], ["Si", 0.9991, 0.3341, 0.0505], ["C", 0.1667, 0.5, 0.0635], ["C", 0.3333, 0.8333, 0.0635], ["C", 0.1667, 1.0, 0.0635], ["C", 0.3333, 0.3333, 0.0635], ["C", 0.5, 0.6667, 0.0635], ["C", 0.5, 0.1667, 0.0635], ["C", 0.6667, 0.5, 0.0635], ["C", 0.8333, 0.8333, 0.0635], ["C", 0.6667, 1.0, 0.0635], ["C", 0.8333, 0.3333, 0.0635], ["C", 0.0, 0.6667, 0.0635], ["C", 0.0, 0.1667, 0.0635], ["Si", 0.1667, 0.5, 0.1017], ["Si", 0.3333, 0.8333, 0.1017], ["Si", 0.1667, 1.0, 0.1017], ["Si", 0.3333, 0.3333, 0.1017], ["Si", 0.5, 0.6667, 0.1017], ["Si", 0.5, 0.1667, 0.1017], ["Si", 0.6667, 0.5, 0.1017], ["Si", 0.8333, 0.8333, 0.1017], ["Si", 0.6667, 1.0, 0.1017], ["Si", 0.8333, 0.3333, 0.1017], ["Si", 0.0, 0.6667, 0.1017], ["Si", 0.0, 0.1667, 0.1017], ["C", 0.1667, 0.6667, 0.1145], ["C", 0.3333, 0.0, 0.1145], ["C", 0.1667, 0.1667, 0.1145], ["C", 0.3333, 0.5, 0.1145], ["C", 0.5, 0.8333, 0.1145], ["C", 0.5, 0.3333, 0.1145], ["C", 0.6667, 0.6667, 0.1145], ["C", 0.8333, 0.0, 0.1145], ["C", 0.6667, 0.1667, 0.1145], ["C", 0.8333, 0.5, 0.1145], ["C", 0.0, 0.8333, 0.1145], ["C", 0.0, 0.3333, 0.1145], ["Si", 0.1667, 0.6667, 0.1526], ["Si", 0.3333, 0.0, 0.1526], ["Si", 0.1667, 0.1667, 0.1526], ["Si", 0.3333, 0.5, 0.1526], ["Si", 0.5, 0.8333, 0.1526], ["Si", 0.5, 0.3333, 0.1526], ["Si", 0.6667, 0.6667, 0.1526], ["Si", 0.8333, 0.0, 0.1526], ["Si", 0.6667, 0.1667, 0.1526], ["Si", 0.8333, 0.5, 0.1526], ["Si", 0.0, 0.8333, 0.1526], ["Si", 0.0, 0.3333, 0.1526], ["C", 1.0, 0.5, 0.1652], ["C", 0.1667, 0.8333, 0.1652], ["C", 0.0, 0.0, 0.1652], ["C", 0.1667, 0.3333, 0.1652], ["C", 0.3333, 0.6667, 0.1652], ["C", 0.3333, 0.1667, 0.1652], ["C", 0.5, 0.5, 0.1652], ["C", 0.6667, 0.8333, 0.1652], ["C", 0.5, 1.0, 0.1652], ["C", 0.6667, 0.3333, 0.1652], ["C", 0.8333, 0.6667, 0.1652], ["C", 0.8333, 0.1667, 0.1652], ["Si", 1.0, 0.5, 0.2034], ["Si", 0.1667, 0.8333, 0.2034], ["Si", 0.0, 0.0, 0.2034], ["Si", 0.1667, 0.3333, 0.2034], ["Si", 0.3333, 0.6667, 0.2034], ["Si", 0.3333, 0.1667, 0.2034], ["Si", 0.5, 0.5, 0.2034], ["Si", 0.6667, 0.8333, 0.2034], ["Si", 0.5, 1.0, 0.2034], ["Si", 0.6667, 0.3333, 0.2034], ["Si", 0.8333, 0.6667, 0.2034], ["Si", 0.8333, 0.1667, 0.2034], ["C", 0.1667, 0.6667, 0.2162], ["C", 0.3333, 0.0, 0.2162], ["C", 0.1667, 0.1667, 0.2162], ["C", 0.3333, 0.5, 0.2162], ["C", 0.5, 0.8333, 0.2162], ["C", 0.5, 0.3333, 0.2162], ["C", 0.6667, 0.6667, 0.2162], ["C", 0.8333, 0.0, 0.2162], ["C", 0.6667, 0.1667, 0.2162], ["C", 0.8333, 0.5, 0.2162], ["C", 0.0, 0.8333, 0.2162], ["C", 0.0, 0.3333, 0.2162], ["H", 0.1667, 0.6667, 0.2378], ["H", 0.3333, 0.0, 0.2378], ["H", 0.1667, 0.1667, 0.2378], ["H", 0.3333, 0.5, 0.2378], ["H", 0.5, 0.8333, 0.2378], ["H", 0.5, 0.3333, 0.2378], ["H", 0.6667, 0.6667, 0.2378], ["H", 0.8333, 0.0, 0.2378], ["H", 0.6667, 0.1667, 0.2378], ["H", 0.8333, 0.5, 0.2378], ["H", 0.0, 0.8333, 0.2378], ["H", 0.0, 0.3333, 0.2378], ["O", 0.1531, 0.8335, 0.5863], ["Sr", 0.5082, 0.4635, 0.6741], ["O", 0.6237, 0.7289, 0.683], ["O", 0.0267, 0.2845, 0.9171], ["O", 0.9108, 0.8077, 0.6398], ["O", 0.4779, 0.3377, 0.7154], ["Sr", 0.1218, 0.8869, 0.7434], ["O", 0.6737, 0.3346, 0.5861], ["O", 0.8878, 0.3868, 0.6386], ["O", 0.8821, 0.9735, 0.9146], ["O", 0.8248, 0.0179, 0.6302], ["O", 0.0781, 0.592, 0.8211], ["O", 0.3566, 0.9713, 0.7146], ["Mg", 0.9984, 0.1591, 0.9472], ["Sr", 0.4979, 0.4057, 0.8201], ["Sr", 0.1229, 0.4705, 0.7337], ["O", 0.6697, 0.4427, 0.7822], ["O", 0.6592, 0.8199, 0.5869], ["Mg", 0.0864, 0.9813, 0.6535], ["O", 0.372, 0.5264, 0.6385], ["O", 0.146, 0.3195, 0.9685], ["Sr", 0.3324, 0.4174, 0.9389], ["Sr", 0.6073, 0.1407, 0.8643], ["O", 0.3363, 0.1883, 0.5876], ["Mg", 0.7454, 0.3886, 0.6621], ["Mg", 0.6242, 0.7887, 0.8346], ["Mg", 0.3011, 0.3509, 0.6136], ["Sr", 0.5136, 0.6864, 0.7291], ["Sr", 0.107, 0.4327, 0.6614], ["O", 0.4944, 0.287, 0.8615], ["O", 0.0583, 0.6537, 0.722], ["Mg", 0.0731, 0.9991, 0.8088], ["Mg", 0.68, 0.5262, 0.9473], ["O", 0.6904, 0.1157, 0.9066], ["Mg", 0.4472, 0.6935, 0.6644], ["O", 0.1299, 0.1261, 0.7486], ["O", 0.0114, 0.8968, 0.6911], ["Sr", 0.7937, 0.9138, 0.7728], ["O", 0.1402, 0.6808, 0.662], ["Mg", 0.8324, 0.8529, 0.6093], ["O", 0.0264, 0.2486, 0.8609], ["Mg", 0.1452, 0.3966, 0.8877], ["O", 0.8292, 0.1518, 0.9661], ["Mg", 0.8116, 0.7591, 0.6746], ["Sr", 0.7514, 0.2689, 0.7877], ["O", 0.2116, 0.8879, 0.9052], ["Sr", 0.8863, 0.6492, 0.8123], ["Mg", 0.8127, 0.1703, 0.7297], ["O", 0.1812, 0.8469, 0.9652], ["Sr", 0.2982, 0.8058, 0.6221], ["O", 0.3336, 0.409, 0.8891], ["Mg", 0.6601, 0.9796, 0.6075], ["Sr", 0.3782, 0.284, 0.7615], ["O", 0.9942, 0.0048, 0.9682], ["Mg", 0.8794, 0.1275, 0.8351], ["Sr", 0.7451, 0.4626, 0.7327], ["O", 0.523, 0.8426, 0.6362], ["O", 0.5672, 0.7809, 0.7982], ["O", 0.0019, 0.5075, 0.9655], ["Mg", 0.0864, 0.2405, 0.7765], ["Sr", 0.4946, 0.1632, 0.6264], ["O", 0.952, 0.0935, 0.8024], ["O", 0.8138, 0.6657, 0.5872], ["Sr", 0.3967, 0.0666, 0.9358], ["Mg", 0.0084, 0.6962, 0.6872], ["O", 0.4863, 0.5014, 0.5872], ["Mg", 0.9948, 0.1577, 0.6104], ["O", 0.3549, 0.7644, 0.7471], ["O", 0.6103, 0.1896, 0.6726], ["O", 0.1491, 0.3204, 0.5875], ["O", 0.3505, 0.6624, 0.9641], ["Sr", 0.3066, 0.6533, 0.7918], ["Mg", 0.4774, 0.6646, 0.6082], ["O", 0.8044, 0.268, 0.8338], ["O", 0.0841, 0.5392, 0.8816], ["Sr", 0.1794, 0.668, 0.9344], ["O", 0.6663, 0.3475, 0.9646], ["Mg", 0.5392, 0.4715, 0.8807], ["O", 0.5092, 0.0061, 0.5884], ["O", 0.1466, 0.193, 0.639], ["O", 0.6133, 0.4168, 0.6372], ["O", 0.2715, 0.4378, 0.769], ["Sr", 0.6615, 0.9299, 0.9403], ["Mg", 0.9947, 0.4272, 0.8472], ["Sr", 0.224, 0.1701, 0.8619], ["O", 0.3316, 0.1919, 0.9655], ["O", 0.6374, 0.1925, 0.7379], ["Mg", 0.8779, 0.1239, 0.8926], ["O", 0.9963, 0.5046, 0.5855], ["Mg", 0.2679, 0.7578, 0.7082], ["O", 0.25, 0.9912, 0.6356], ["Sr", 0.7221, 0.031, 0.6721], ["Sr", 0.8378, 0.3347, 0.9334], ["O", 0.7954, 0.565, 0.6846], ["Sr", 0.8234, 0.7971, 0.8783], ["Sr", 0.0022, 0.8539, 0.936], ["O", 0.6861, 0.5679, 0.9092], ["O", 0.8296, 0.1622, 0.5861], ["O", 0.9988, 0.9998, 0.5866], ["Mg", 0.1765, 0.0123, 0.602], ["O", 0.8373, 0.6781, 0.9668], ["O", 0.6818, 0.9552, 0.7308], ["Mg", 0.8453, 0.3351, 0.6021], ["O", 0.629, 0.621, 0.8487], ["O", 0.3187, 0.605, 0.6964], ["Mg", 0.502, 0.1683, 0.7056], ["O", 0.5102, 0.9925, 0.9661], ["Sr", 0.1151, 0.1518, 0.7035], ["Mg", 0.6473, 0.4876, 0.6018], ["Sr", 0.9759, 0.6439, 0.622], ["O", 0.9694, 0.836, 0.7816], ["O", 0.2663, 0.1828, 0.8097], ["O", 0.7382, 0.9604, 0.8562], ["O", 0.0271, 0.8799, 0.8434], ["O", 0.9563, 0.2482, 0.6993], ["O", 0.5269, 0.5248, 0.9678], ["Mg", 0.5056, 0.97, 0.7392], ["O", 0.9359, 0.2812, 0.7597], ["Sr", 0.1662, 0.7696, 0.8623], ["O", 0.3321, 0.6699, 0.5862]]}, "structure_after_r2scan": {"lattice_angstrom": [[9.228, 5.328, 0.0], [-9.228, 5.328, 0.0], [0.0, 0.0, 49.508]], "sites_fractional": [["Si", 0.9987, 0.4996, 0.553], ["Si", 0.1618, 0.8285, 0.5536], ["Si", 0.9967, 0.996, 0.5527], ["Si", 0.1591, 0.3292, 0.5544], ["Si", 0.3285, 0.6639, 0.5541], ["Si", 0.3328, 0.1697, 0.5542], ["Si", 0.4923, 0.497, 0.5533], ["Si", 0.6604, 0.8261, 0.553], ["Si", 0.4975, 0.9974, 0.5554], ["Si", 0.6653, 0.33, 0.5529], ["Si", 0.8278, 0.6627, 0.5535], ["Si", 0.8297, 0.1621, 0.5527], ["C", 0.1647, 0.6654, 0.5406], ["C", 0.3314, 0.9996, 0.5423], ["C", 0.1639, 0.1645, 0.5412], ["C", 0.3269, 0.496, 0.5412], ["C", 0.4968, 0.8316, 0.5413], ["C", 0.4988, 0.333, 0.5412], ["C", 0.6613, 0.6619, 0.5406], ["C", 0.8292, 0.995, 0.541], ["C", 0.663, 0.1627, 0.541], ["C", 0.8305, 0.4983, 0.5406], ["C", 0.9954, 0.8293, 0.5408], ["C", 0.9957, 0.3302, 0.5407], ["Si", 0.1665, 0.6665, 0.5027], ["Si", 0.3333, 0.0, 0.5034], ["Si", 0.1663, 0.1663, 0.5029], ["Si", 0.3319, 0.4991, 0.503], ["Si", 0.4993, 0.8333, 0.503], ["Si", 0.4997, 0.3333, 0.5028], ["Si", 0.6655, 0.6656, 0.5026], ["Si", 0.8325, 0.999, 0.5026], ["Si", 0.6658, 0.1657, 0.5028], ["Si", 0.8329, 0.4999, 0.5027], ["Si", 0.9991, 0.8323, 0.5027], ["Si", 0.9995, 0.3329, 0.5027], ["C", 0.1667, 0.5, 0.4901], ["C", 0.3333, 0.8333, 0.4901], ["C", 0.1667, 1.0, 0.4901], ["C", 0.3333, 0.3333, 0.4901], ["C", 0.5, 0.6667, 0.4901], ["C", 0.5, 0.1667, 0.4901], ["C", 0.6667, 0.5, 0.4901], ["C", 0.8333, 0.8333, 0.4901], ["C", 0.6667, 1.0, 0.4901], ["C", 0.8333, 0.3333, 0.4901], ["C", 0.0, 0.6667, 0.4901], ["C", 0.0, 0.1667, 0.4901], ["Si", 0.1667, 0.5, 0.4518], ["Si", 0.3333, 0.8333, 0.4518], ["Si", 0.1667, 1.0, 0.4518], ["Si", 0.3333, 0.3333, 0.4518], ["Si", 0.5, 0.6667, 0.4518], ["Si", 0.5, 0.1667, 0.4518], ["Si", 0.6667, 0.5, 0.4518], ["Si", 0.8333, 0.8333, 0.4518], ["Si", 0.6667, 1.0, 0.4518], ["Si", 0.8333, 0.3333, 0.4518], ["Si", 0.0, 0.6667, 0.4518], ["Si", 0.0, 0.1667, 0.4518], ["C", 0.1667, 0.6667, 0.4391], ["C", 0.3333, 0.0, 0.4391], ["C", 0.1667, 0.1667, 0.4391], ["C", 0.3333, 0.5, 0.4391], ["C", 0.5, 0.8333, 0.4391], ["C", 0.5, 0.3333, 0.4391], ["C", 0.6667, 0.6667, 0.4391], ["C", 0.8333, 0.0, 0.4391], ["C", 0.6667, 0.1667, 0.4391], ["C", 0.8333, 0.5, 0.4391], ["C", 0.0, 0.8333, 0.4391], ["C", 0.0, 0.3333, 0.4391], ["Si", 0.1667, 0.6667, 0.4009], ["Si", 0.3333, 0.0, 0.4009], ["Si", 0.1667, 0.1667, 0.4009], ["Si", 0.3333, 0.5, 0.4009], ["Si", 0.5, 0.8333, 0.4009], ["Si", 0.5, 0.3333, 0.4009], ["Si", 0.6667, 0.6667, 0.4009], ["Si", 0.8333, 0.0, 0.4009], ["Si", 0.6667, 0.1667, 0.4009], ["Si", 0.8333, 0.5, 0.4009], ["Si", 0.0, 0.8333, 0.4009], ["Si", 0.0, 0.3333, 0.4009], ["C", 1.0, 0.5, 0.3884], ["C", 0.1667, 0.8333, 0.3884], ["C", 0.0, 0.0, 0.3884], ["C", 0.1667, 0.3333, 0.3884], ["C", 0.3333, 0.6667, 0.3884], ["C", 0.3333, 0.1667, 0.3884], ["C", 0.5, 0.5, 0.3884], ["C", 0.6667, 0.8333, 0.3884], ["C", 0.5, 1.0, 0.3884], ["C", 0.6667, 0.3333, 0.3884], ["C", 0.8333, 0.6667, 0.3884], ["C", 0.8333, 0.1667, 0.3884], ["Si", 1.0, 0.5, 0.3501], ["Si", 0.1667, 0.8333, 0.3501], ["Si", 0.0, 0.0, 0.3501], ["Si", 0.1667, 0.3333, 0.3501], ["Si", 0.3333, 0.6667, 0.3501], ["Si", 0.3333, 0.1667, 0.3501], ["Si", 0.5, 0.5, 0.3501], ["Si", 0.6667, 0.8333, 0.3501], ["Si", 0.5, 1.0, 0.3501], ["Si", 0.6667, 0.3333, 0.3501], ["Si", 0.8333, 0.6667, 0.3501], ["Si", 0.8333, 0.1667, 0.3501], ["C", 0.1667, 0.6667, 0.3374], ["C", 0.3333, 0.0, 0.3374], ["C", 0.1667, 0.1667, 0.3374], ["C", 0.3333, 0.5, 0.3374], ["C", 0.5, 0.8333, 0.3374], ["C", 0.5, 0.3333, 0.3374], ["C", 0.6667, 0.6667, 0.3374], ["C", 0.8333, 0.0, 0.3374], ["C", 0.6667, 0.1667, 0.3374], ["C", 0.8333, 0.5, 0.3374], ["C", 0.0, 0.8333, 0.3374], ["C", 0.0, 0.3333, 0.3374], ["H", 0.1667, 0.6667, 0.3157], ["H", 0.3333, 0.0, 0.3157], ["H", 0.1667, 0.1667, 0.3157], ["H", 0.3333, 0.5, 0.3157], ["H", 0.5, 0.8333, 0.3157], ["H", 0.5, 0.3333, 0.3157], ["H", 0.6667, 0.6667, 0.3157], ["H", 0.8333, 0.0, 0.3157], ["H", 0.6667, 0.1667, 0.3157], ["H", 0.8333, 0.5, 0.3157], ["H", 0.0, 0.8333, 0.3157], ["H", 0.0, 0.3333, 0.3157], ["Si", 0.0016, 0.5016, 0.9981], ["Si", 0.1744, 0.8368, 0.9983], ["Si", 0.0039, 0.0012, 0.0006], ["Si", 0.1697, 0.3378, 0.0013], ["Si", 0.3404, 0.6667, 0.9978], ["Si", 0.3343, 0.1719, 0.9981], ["Si", 0.5037, 0.5029, 0.9999], ["Si", 0.6691, 0.8338, 0.0091], ["Si", 0.5057, 0.0034, 0.9991], ["Si", 0.668, 0.3363, 0.998], ["Si", 0.8403, 0.6711, 0.9993], ["Si", 0.8335, 0.1695, 0.0], ["C", 0.1719, 0.6681, 0.011], ["C", 0.3382, 0.0045, 0.0114], ["C", 0.1684, 0.1685, 0.013], ["C", 0.3384, 0.5033, 0.0128], ["C", 0.5018, 0.8348, 0.0129], ["C", 0.5022, 0.3355, 0.012], ["C", 0.6715, 0.668, 0.0133], ["C", 0.8361, 0.0026, 0.0133], ["C", 0.6688, 0.1704, 0.0121], ["C", 0.8352, 0.5022, 0.0118], ["C", 0.0058, 0.8356, 0.0122], ["C", 0.0002, 0.3352, 0.0127], ["Si", 0.1673, 0.6663, 0.0497], ["Si", 0.3342, 0.0014, 0.0499], ["Si", 0.1677, 0.1667, 0.0507], ["Si", 0.3337, 0.5003, 0.0507], ["Si", 0.4988, 0.8332, 0.0516], ["Si", 0.4998, 0.3329, 0.0502], ["Si", 0.6673, 0.6656, 0.0518], ["Si", 0.8344, 0.0013, 0.0519], ["Si", 0.6669, 0.1684, 0.0503], ["Si", 0.8339, 0.5002, 0.0501], ["Si", 0.0019, 0.8334, 0.0504], ["Si", 0.9994, 0.3342, 0.0506], ["C", 0.1667, 0.5, 0.0635], ["C", 0.3333, 0.8333, 0.0635], ["C", 0.1667, 1.0, 0.0635], ["C", 0.3333, 0.3333, 0.0635], ["C", 0.5, 0.6667, 0.0635], ["C", 0.5, 0.1667, 0.0635], ["C", 0.6667, 0.5, 0.0635], ["C", 0.8333, 0.8333, 0.0635], ["C", 0.6667, 1.0, 0.0635], ["C", 0.8333, 0.3333, 0.0635], ["C", 0.0, 0.6667, 0.0635], ["C", 0.0, 0.1667, 0.0635], ["Si", 0.1667, 0.5, 0.1017], ["Si", 0.3333, 0.8333, 0.1017], ["Si", 0.1667, 1.0, 0.1017], ["Si", 0.3333, 0.3333, 0.1017], ["Si", 0.5, 0.6667, 0.1017], ["Si", 0.5, 0.1667, 0.1017], ["Si", 0.6667, 0.5, 0.1017], ["Si", 0.8333, 0.8333, 0.1017], ["Si", 0.6667, 1.0, 0.1017], ["Si", 0.8333, 0.3333, 0.1017], ["Si", 0.0, 0.6667, 0.1017], ["Si", 0.0, 0.1667, 0.1017], ["C", 0.1667, 0.6667, 0.1145], ["C", 0.3333, 0.0, 0.1145], ["C", 0.1667, 0.1667, 0.1145], ["C", 0.3333, 0.5, 0.1145], ["C", 0.5, 0.8333, 0.1145], ["C", 0.5, 0.3333, 0.1145], ["C", 0.6667, 0.6667, 0.1145], ["C", 0.8333, 0.0, 0.1145], ["C", 0.6667, 0.1667, 0.1145], ["C", 0.8333, 0.5, 0.1145], ["C", 0.0, 0.8333, 0.1145], ["C", 0.0, 0.3333, 0.1145], ["Si", 0.1667, 0.6667, 0.1526], ["Si", 0.3333, 0.0, 0.1526], ["Si", 0.1667, 0.1667, 0.1526], ["Si", 0.3333, 0.5, 0.1526], ["Si", 0.5, 0.8333, 0.1526], ["Si", 0.5, 0.3333, 0.1526], ["Si", 0.6667, 0.6667, 0.1526], ["Si", 0.8333, 0.0, 0.1526], ["Si", 0.6667, 0.1667, 0.1526], ["Si", 0.8333, 0.5, 0.1526], ["Si", 0.0, 0.8333, 0.1526], ["Si", 0.0, 0.3333, 0.1526], ["C", 1.0, 0.5, 0.1652], ["C", 0.1667, 0.8333, 0.1652], ["C", 0.0, 0.0, 0.1652], ["C", 0.1667, 0.3333, 0.1652], ["C", 0.3333, 0.6667, 0.1652], ["C", 0.3333, 0.1667, 0.1652], ["C", 0.5, 0.5, 0.1652], ["C", 0.6667, 0.8333, 0.1652], ["C", 0.5, 1.0, 0.1652], ["C", 0.6667, 0.3333, 0.1652], ["C", 0.8333, 0.6667, 0.1652], ["C", 0.8333, 0.1667, 0.1652], ["Si", 1.0, 0.5, 0.2034], ["Si", 0.1667, 0.8333, 0.2034], ["Si", 0.0, 0.0, 0.2034], ["Si", 0.1667, 0.3333, 0.2034], ["Si", 0.3333, 0.6667, 0.2034], ["Si", 0.3333, 0.1667, 0.2034], ["Si", 0.5, 0.5, 0.2034], ["Si", 0.6667, 0.8333, 0.2034], ["Si", 0.5, 1.0, 0.2034], ["Si", 0.6667, 0.3333, 0.2034], ["Si", 0.8333, 0.6667, 0.2034], ["Si", 0.8333, 0.1667, 0.2034], ["C", 0.1667, 0.6667, 0.2162], ["C", 0.3333, 0.0, 0.2162], ["C", 0.1667, 0.1667, 0.2162], ["C", 0.3333, 0.5, 0.2162], ["C", 0.5, 0.8333, 0.2162], ["C", 0.5, 0.3333, 0.2162], ["C", 0.6667, 0.6667, 0.2162], ["C", 0.8333, 0.0, 0.2162], ["C", 0.6667, 0.1667, 0.2162], ["C", 0.8333, 0.5, 0.2162], ["C", 0.0, 0.8333, 0.2162], ["C", 0.0, 0.3333, 0.2162], ["H", 0.1667, 0.6667, 0.2378], ["H", 0.3333, 0.0, 0.2378], ["H", 0.1667, 0.1667, 0.2378], ["H", 0.3333, 0.5, 0.2378], ["H", 0.5, 0.8333, 0.2378], ["H", 0.5, 0.3333, 0.2378], ["H", 0.6667, 0.6667, 0.2378], ["H", 0.8333, 0.0, 0.2378], ["H", 0.6667, 0.1667, 0.2378], ["H", 0.8333, 0.5, 0.2378], ["H", 0.0, 0.8333, 0.2378], ["H", 0.0, 0.3333, 0.2378], ["O", 0.1533, 0.8283, 0.5865], ["Sr", 0.4862, 0.4306, 0.6759], ["O", 0.6128, 0.6999, 0.6865], ["O", 0.036, 0.2583, 0.9183], ["O", 0.8887, 0.7811, 0.6397], ["O", 0.3861, 0.2468, 0.7107], ["Sr", 0.1667, 0.8446, 0.7482], ["O", 0.6706, 0.3304, 0.5865], ["O", 0.8854, 0.3792, 0.6384], ["O", 0.8559, 0.9249, 0.9114], ["O", 0.8237, 0.0076, 0.6301], ["O", 0.0893, 0.5583, 0.8229], ["O", 0.3646, 0.9249, 0.7098], ["Mg", 0.0117, 0.177, 0.9528], ["Sr", 0.5104, 0.3514, 0.8189], ["Sr", 0.1209, 0.4407, 0.73], ["O", 0.6892, 0.4019, 0.7826], ["O", 0.6562, 0.8137, 0.5867], ["Mg", 0.0651, 0.9616, 0.6524], ["O", 0.3692, 0.5104, 0.6386], ["O", 0.1678, 0.3413, 0.9689], ["Sr", 0.3404, 0.3834, 0.9374], ["Sr", 0.6059, 0.0939, 0.8643], ["O", 0.3332, 0.1827, 0.5878], ["Mg", 0.7386, 0.3737, 0.6617], ["Mg", 0.6375, 0.7339, 0.824], ["Mg", 0.2994, 0.3399, 0.6121], ["Sr", 0.5063, 0.6768, 0.7344], ["Sr", 0.1006, 0.4029, 0.659], ["O", 0.4902, 0.2388, 0.8619], ["O", 0.06, 0.6287, 0.7213], ["Mg", 0.0733, 0.9653, 0.8079], ["Mg", 0.6792, 0.5167, 0.9479], ["O", 0.7014, 0.0969, 0.9066], ["Mg", 0.4504, 0.6731, 0.6648], ["O", 0.1009, 0.0848, 0.7507], ["O", 0.9957, 0.8679, 0.6899], ["Sr", 0.8344, 0.8865, 0.7649], ["O", 0.1344, 0.6661, 0.6629], ["Mg", 0.8273, 0.8403, 0.6083], ["O", 0.0136, 0.2039, 0.8617], ["Mg", 0.144, 0.3626, 0.8873], ["O", 0.8321, 0.1547, 0.967], ["Mg", 0.7944, 0.7281, 0.6749], ["Sr", 0.7248, 0.2001, 0.787], ["O", 0.214, 0.868, 0.9047], ["Sr", 0.8909, 0.6042, 0.8111], ["Mg", 0.8075, 0.1494, 0.7281], ["O", 0.183, 0.8428, 0.9653], ["Sr", 0.3004, 0.8004, 0.622], ["O", 0.3291, 0.3687, 0.887], ["Mg", 0.6588, 0.9718, 0.6073], ["Sr", 0.3533, 0.2469, 0.7599], ["O", 0.9905, 0.0036, 0.968], ["Mg", 0.8681, 0.0824, 0.8344], ["Sr", 0.7811, 0.4406, 0.7357], ["O", 0.5219, 0.8264, 0.6371], ["O", 0.5857, 0.7017, 0.7866], ["O", 0.9974, 0.499, 0.9653], ["Mg", 0.0638, 0.2151, 0.775], ["Sr", 0.4868, 0.1559, 0.6252], ["O", 0.9457, 0.0582, 0.801], ["O", 0.813, 0.6592, 0.587], ["Sr", 0.3932, 0.0489, 0.9366], ["Mg", 0.9938, 0.6757, 0.6881], ["O", 0.4853, 0.4948, 0.5872], ["Mg", 0.9902, 0.1485, 0.609], ["O", 0.3645, 0.7849, 0.7587], ["O", 0.6037, 0.1714, 0.6705], ["O", 0.1462, 0.3157, 0.5874], ["O", 0.3648, 0.675, 0.9653], ["Sr", 0.3091, 0.6143, 0.7937], ["Mg", 0.4745, 0.654, 0.6081], ["O", 0.7996, 0.2309, 0.8328], ["O", 0.0714, 0.4977, 0.882], ["Sr", 0.1855, 0.6568, 0.9368], ["O", 0.6678, 0.3412, 0.9648], ["Mg", 0.5344, 0.4278, 0.879], ["O", 0.5062, 0.9989, 0.5889], ["O", 0.14, 0.1823, 0.638], ["O", 0.6062, 0.4081, 0.6381], ["O", 0.253, 0.404, 0.7669], ["Sr", 0.6683, 0.9183, 0.943], ["Mg", 0.9889, 0.3856, 0.847], ["Sr", 0.222, 0.1268, 0.8614], ["O", 0.3293, 0.1813, 0.9652], ["O", 0.6257, 0.1706, 0.7347], ["Mg", 0.8885, 0.1037, 0.8959], ["O", 0.9941, 0.4978, 0.5855], ["Mg", 0.2512, 0.7282, 0.6966], ["O", 0.2369, 0.976, 0.6361], ["Sr", 0.7153, 0.012, 0.6711], ["Sr", 0.8341, 0.324, 0.9326], ["O", 0.7828, 0.5358, 0.6879], ["Sr", 0.7985, 0.7608, 0.8758], ["Sr", 0.0048, 0.8516, 0.9361], ["O", 0.6704, 0.5263, 0.9088], ["O", 0.8264, 0.155, 0.5863], ["O", 0.9956, 0.9916, 0.5866], ["Mg", 0.1736, 0.0059, 0.6018], ["O", 0.8349, 0.6766, 0.9665], ["O", 0.6838, 0.9384, 0.7319], ["Mg", 0.842, 0.3284, 0.6016], ["O", 0.6275, 0.5717, 0.8448], ["O", 0.3149, 0.5845, 0.6966], ["Mg", 0.482, 0.132, 0.7021], ["O", 0.5187, 0.9936, 0.9668], ["Sr", 0.1151, 0.1163, 0.7046], ["Mg", 0.6464, 0.4838, 0.6026], ["Sr", 0.9789, 0.6385, 0.6212], ["O", 0.9886, 0.7974, 0.7817], ["O", 0.2732, 0.1389, 0.8089], ["O", 0.6998, 0.9016, 0.847], ["O", 0.0211, 0.8494, 0.8436], ["O", 0.9565, 0.2282, 0.699], ["O", 0.5241, 0.5196, 0.9674], ["Mg", 0.5068, 0.9522, 0.7375], ["O", 0.9228, 0.2688, 0.7584], ["Sr", 0.1511, 0.7318, 0.8634], ["O", 0.3311, 0.6649, 0.5866]]}, "definitions": "The barrier for holes is the channel's valence edge less the insulator's, and that for electrons is the insulator's conduction edge less the channel's. By our own rule, the glass's valence edge passes over one filled level for every 20 anions, which in oxides usually puts it 0.2 to 0.7 eV under the highest, and with nitrogen can put it further. Its conduction edge passes over up to as many empty levels that are spread over fewer than ten atoms.", "run_times": ["r²SCAN and HSE06 on the channel's crystal (8 atoms): 8 s on 16 vCPUs (Intel Xeon).", "melt, quench and vibrations of the glass with PET-MAD, 6 runs (116 atoms): 2,060 to 2,735 s each on 4 vCPUs (AMD EPYC).", "r²SCAN relaxation of the glass in the DFT code, 6 runs (116 atoms): 131 to 851 s each on 16 vCPUs (AMD EPYC).", "levels of the glass in the DFT code, once with HSE06 and twice with dielectric-dependent PBE0, 6 runs (116 atoms): 345 to 571 s each on 16 vCPUs (AMD EPYC, Intel Xeon).", "melt and quench of the insulator on the channel with PET-MAD, 10 runs (288 atoms): 709 to 2,894 s each on 16 vCPUs (AMD EPYC, Intel Xeon).", "r²SCAN relaxation of the stack in the DFT code, 10 runs (384 atoms): 237 to 1,064 s each on 16 vCPUs (AMD EPYC, Intel Xeon)."]}